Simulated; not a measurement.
{"formula": "Ba2FeV2O9", "space_group": "P2_1/m", "property": "phonon spectrum", "method": {"name": "harmonic phonons by finite displacements in r²SCAN+U", "program": "Our DFT code for the forces and phonopy 4.13 for the interpolation, with our own scripts for the force constants and sums", "known_error": "In our tests of r²SCAN, 11 of 136 crystals with a measured structure had an imaginary mode, and in 7 crystals whose lowest mode was at 20i to 73i cm⁻¹, VASP's lay within 9 cm⁻¹ of it."}, "notes": ["The force constants are from frozen waves at 8 distinct wavevectors, on a superlattice that is at least 11 Å across.", "The LO–TO splitting is from Born charges and ε∞ found by perturbation theory in our DFT code with PBEsol+U, on the crystal as relaxed in PBEsol+U, with a U of 3.5 eV on Fe and 2.4 eV on V, so the longitudinal modes and the highest frequency are less sure than the rest.", "The optical frequencies at Γ are without the shift of the longitudinal modes.", "The zone's boundary is listed only where a wave doubles the cell.", "The dispersion's lines are in the reciprocal axes of the conventional cell, and run from Γ up to the wave that doubles the primitive cell. A point with * is interpolated, which is least sure for the lowest branches, and can make a real mode imaginary. At ζ = 0 the longitudinal modes have their shift for that direction.", "A negative frequency is an imaginary one.", "Wavevectors q are in the reciprocal axes of the conventional cell.", "The remaining notes are on the crystal's structure and ground state.", "In our tests on oxides, the gap in r²SCAN with a U missed measured ones by 0.5 eV on average, and was about as often too wide as too narrow.", "r²SCAN+U can choose the wrong magnetic order, or give one to a crystal that really has none."], "caution": "Some of these results are doubtful; see the notes after them.", "structure": {"cell": {"a": 8.451, "b": 5.824, "c": 9.323, "beta": 114.34}, "sites": [["Ba", "2e", 0.293, 0.25, 0.4064], ["Ba", "2e", 0.7005, 0.25, 0.2299], ["Fe", "2a", 0, 0, 0], ["V", "2e", 0.5795, 0.25, 0.8054], ["V", "2e", 0.99, 0.25, 0.6851], ["O", "2e", 0.1241, 0.25, 0.5953], ["O", "2e", 0.1433, 0.25, 0.0676], ["O", "2e", 0.4793, 0.25, 0.9261], ["O", "2e", 0.7843, 0.25, 0.5511], ["O", "2e", 0.8125, 0.25, 0.918], ["O", "4f", 0.0252, 0.4995, 0.8008], ["O", "4f", 0.4889, 0.5177, 0.3134]], "relaxed_in": "r²SCAN+U (U = 2.5 eV on Fe and 1 eV on V)", "starting_structure": "a calculated one from the Alexandria database"}, "values": {"has_imaginary_modes": true, "most_imaginary_frequency_cm-1": -40, "most_imaginary_at": "q = (0, 0, 1/2)", "highest_frequency_cm-1": 969, "optical_frequencies_at_gamma_cm-1": [-37, 21, 50, 60, 70, 71, 83, 85, 98, 99, 104, 105, 111, 113, 114, 122, 123, 132, 139, 144, 148, 156, 165, 167, 171, 176, 183, 185, 191, 194, 209, 234, 237, 242, 246, 249, 257, 259, 281, 305, 314, 318, 318, 336, 345, 357, 363, 366, 372, 374, 383, 385, 394, 395, 398, 409, 417, 424, 430, 432, 461, 465, 492, 528, 621, 694, 697, 703, 714, 760, 822, 827, 837, 861, 871, 890, 897, 905, 919, 920, 928], "highest_longitudinal_frequency_at_gamma_cm-1": 962, "frequencies_at_zone_boundary_cm-1": {"q = (0, 0, 1/2)": [-40, 19, 39, 47, 47, 54, 61, 61, 77, 81, 93, 97, 99, 103, 104, 111, 115, 118, 124, 125, 126, 128, 135, 164, 165, 167, 169, 170, 180, 183, 183, 189, 207, 209, 228, 229, 239, 243, 249, 250, 267, 277, 313, 316, 318, 326, 339, 344, 356, 367, 368, 373, 379, 381, 387, 393, 396, 400, 411, 412, 426, 433, 439, 465, 471, 494, 527, 623, 698, 702, 706, 713, 792, 821, 827, 837, 871, 883, 891, 899, 904, 928, 935, 939], "q = (1/2, 0, 0)": [-38, 31, 41, 43, 46, 51, 62, 77, 78, 82, 86, 88, 90, 100, 104, 110, 116, 116, 122, 132, 133, 136, 143, 155, 166, 166, 168, 174, 177, 179, 190, 194, 209, 209, 233, 234, 238, 241, 247, 249, 255, 281, 312, 314, 316, 326, 341, 353, 359, 360, 366, 368, 371, 379, 385, 391, 398, 400, 404, 416, 424, 432, 448, 466, 467, 498, 528, 626, 697, 709, 714, 738, 760, 822, 827, 837, 861, 881, 889, 900, 905, 919, 929, 952], "q = (1/2, 0, 1/2)": [-36, 24, 52, 53, 57, 58, 60, 70, 76, 76, 79, 82, 90, 102, 107, 111, 112, 113, 119, 123, 129, 136, 152, 153, 167, 169, 170, 172, 179, 183, 188, 192, 198, 212, 233, 239, 239, 241, 243, 247, 270, 275, 306, 316, 316, 321, 340, 347, 356, 359, 371, 371, 374, 382, 386, 387, 396, 397, 408, 413, 431, 440, 443, 466, 487, 494, 527, 624, 698, 699, 701, 713, 796, 821, 827, 837, 860, 869, 894, 897, 911, 920, 925, 969], "q = (0, 1/2, 1/2)": [27, 27, 55, 55, 74, 74, 75, 75, 80, 80, 86, 86, 96, 96, 107, 107, 120, 120, 129, 129, 135, 135, 138, 138, 172, 172, 186, 186, 194, 194, 195, 195, 220, 220, 227, 227, 239, 239, 256, 256, 284, 284, 304, 304, 319, 319, 328, 328, 362, 362, 364, 364, 378, 378, 381, 381, 398, 398, 404, 404, 422, 422, 450, 450, 521, 521, 593, 593, 682, 682, 744, 744, 783, 783, 855, 855, 869, 869, 891, 891, 912, 912, 921, 921], "q = (1/2, 1/2, 1/2)": [29, 29, 52, 52, 70, 70, 76, 76, 83, 83, 91, 91, 98, 98, 105, 105, 123, 123, 132, 132, 141, 141, 148, 148, 162, 162, 181, 181, 191, 191, 196, 196, 222, 222, 230, 230, 234, 234, 254, 254, 285, 285, 303, 303, 328, 328, 329, 329, 357, 357, 366, 366, 375, 375, 382, 382, 391, 391, 402, 402, 426, 426, 449, 449, 518, 518, 592, 592, 687, 687, 748, 748, 783, 783, 849, 849, 869, 869, 898, 898, 907, 907, 924, 924], "q = (0, 1/2, 0)": [31, 31, 58, 58, 74, 74, 83, 83, 84, 84, 92, 92, 99, 99, 105, 105, 118, 118, 126, 126, 138, 138, 141, 141, 164, 164, 182, 182, 192, 192, 196, 196, 215, 215, 230, 230, 239, 239, 260, 260, 286, 286, 308, 308, 316, 316, 330, 330, 359, 359, 369, 369, 378, 378, 383, 383, 394, 394, 402, 402, 423, 423, 447, 447, 516, 516, 591, 591, 683, 683, 754, 754, 778, 778, 861, 861, 871, 871, 898, 898, 905, 905, 914, 914], "q = (1/2, 1/2, 0)": [33, 33, 54, 54, 66, 66, 76, 76, 86, 86, 88, 88, 97, 97, 111, 111, 113, 113, 122, 122, 134, 134, 147, 147, 172, 172, 183, 183, 189, 189, 197, 197, 221, 221, 233, 233, 237, 237, 254, 254, 285, 285, 298, 298, 323, 323, 332, 332, 363, 363, 369, 369, 378, 378, 387, 387, 390, 390, 400, 400, 425, 425, 447, 447, 516, 516, 592, 592, 681, 681, 759, 759, 776, 776, 854, 854, 865, 865, 900, 900, 911, 911, 918, 918]}, "dispersion_cm-1": {"(ζ, 0, 0)": {"ζ = 0": [-37, 0, 0, 0, 21, 50, 62, 70, 71, 83, 85, 99, 99, 104, 105, 111, 114, 122, 123, 127, 139, 144, 144, 148, 158, 165, 167, 171, 176, 183, 185, 191, 194, 209, 234, 237, 242, 249, 255, 257, 259, 281, 305, 315, 318, 318, 345, 346, 359, 363, 366, 372, 377, 383, 385, 395, 398, 399, 409, 417, 426, 430, 432, 465, 465, 492, 528, 627, 697, 703, 714, 745, 760, 822, 827, 837, 863, 871, 890, 904, 908, 919, 928, 946], "ζ = 1/4*": [-37, 24, 24, 28, 38, 54, 63, 64, 74, 83, 86, 89, 103, 104, 106, 108, 115, 116, 121, 133, 135, 140, 144, 151, 160, 167, 168, 174, 176, 181, 188, 192, 199, 209, 233, 236, 239, 248, 251, 254, 256, 281, 308, 315, 316, 323, 343, 349, 359, 362, 366, 370, 373, 383, 385, 391, 394, 402, 410, 416, 421, 432, 443, 466, 466, 495, 528, 627, 697, 706, 714, 742, 760, 822, 827, 837, 862, 876, 890, 902, 906, 920, 928, 949], "ζ = 1/2": [-38, 31, 41, 43, 46, 51, 62, 77, 78, 82, 86, 88, 90, 100, 104, 110, 116, 116, 122, 132, 133, 136, 143, 155, 166, 166, 168, 174, 177, 179, 190, 194, 209, 209, 233, 234, 238, 241, 247, 249, 255, 281, 312, 314, 316, 326, 341, 353, 359, 360, 366, 368, 371, 379, 385, 391, 398, 400, 404, 416, 424, 432, 448, 466, 467, 498, 528, 626, 697, 709, 714, 738, 760, 822, 827, 837, 861, 881, 889, 900, 905, 919, 929, 952]}, "(0, ζ, 0)": {"ζ = 0": [-24, 0, 0, 0, 21, 50, 60, 71, 72, 83, 89, 98, 99, 104, 105, 113, 114, 117, 122, 123, 132, 139, 144, 148, 156, 165, 171, 175, 176, 183, 186, 191, 194, 209, 234, 239, 246, 249, 249, 259, 262, 281, 305, 315, 318, 318, 336, 345, 357, 363, 366, 374, 383, 385, 394, 395, 398, 405, 409, 417, 424, 430, 433, 461, 492, 528, 532, 621, 694, 703, 714, 728, 760, 822, 837, 861, 869, 871, 890, 897, 905, 919, 920, 928], "ζ = 1/4*": [26, 33, 35, 45, 45, 64, 64, 72, 85, 85, 94, 96, 99, 105, 108, 112, 115, 117, 124, 127, 131, 143, 145, 148, 152, 157, 171, 181, 184, 187, 195, 196, 204, 212, 218, 239, 240, 243, 252, 263, 268, 297, 309, 311, 317, 320, 326, 349, 356, 359, 372, 374, 380, 382, 385, 385, 390, 396, 406, 412, 425, 427, 438, 455, 498, 530, 558, 609, 686, 691, 739, 742, 760, 810, 846, 866, 868, 873, 893, 898, 905, 914, 915, 922], "ζ = 1/2": [31, 31, 58, 58, 74, 74, 83, 83, 84, 84, 92, 92, 99, 99, 105, 105, 118, 118, 126, 126, 138, 138, 141, 141, 164, 164, 182, 182, 192, 192, 196, 196, 215, 215, 230, 230, 239, 239, 260, 260, 286, 286, 308, 308, 316, 316, 330, 330, 359, 359, 369, 369, 378, 378, 383, 383, 394, 394, 402, 402, 423, 423, 447, 447, 516, 516, 591, 591, 683, 683, 754, 754, 778, 778, 861, 861, 871, 871, 898, 898, 905, 905, 914, 914]}, "(0, 0, ζ)": {"ζ = 0": [-37, 0, 0, 0, 21, 50, 64, 70, 71, 83, 85, 99, 102, 104, 105, 111, 113, 117, 122, 123, 137, 139, 144, 148, 165, 167, 168, 171, 176, 183, 185, 191, 198, 221, 234, 237, 242, 247, 252, 257, 259, 281, 305, 315, 318, 318, 341, 345, 359, 363, 366, 372, 377, 383, 385, 394, 398, 408, 409, 417, 424, 430, 432, 465, 472, 492, 528, 623, 697, 703, 705, 714, 792, 822, 827, 837, 871, 886, 890, 897, 916, 919, 928, 938], "ζ = 1/4*": [-39, 16, 25, 30, 44, 57, 61, 70, 70, 75, 95, 95, 98, 99, 104, 111, 116, 118, 119, 123, 133, 137, 141, 157, 163, 168, 169, 174, 175, 182, 186, 189, 199, 216, 231, 234, 240, 248, 248, 250, 265, 280, 309, 316, 317, 322, 340, 345, 357, 366, 367, 371, 378, 383, 385, 393, 397, 403, 411, 414, 424, 433, 436, 465, 471, 493, 528, 623, 698, 703, 706, 713, 792, 822, 827, 837, 871, 884, 891, 898, 908, 925, 932, 939], "ζ = 1/2": [-40, 19, 39, 47, 47, 54, 61, 61, 77, 81, 93, 97, 99, 103, 104, 111, 115, 118, 124, 125, 126, 128, 135, 164, 165, 167, 169, 170, 180, 183, 183, 189, 207, 209, 228, 229, 239, 243, 249, 250, 267, 277, 313, 316, 318, 326, 339, 344, 356, 367, 368, 373, 379, 381, 387, 393, 396, 400, 411, 412, 426, 433, 439, 465, 471, 494, 527, 623, 698, 702, 706, 713, 792, 821, 827, 837, 871, 883, 891, 899, 904, 928, 935, 939]}}, "density_of_states": {"bin_width_cm-1": 50, "percent_of_modes": [4, 12, 12, 10, 8, 4, 7, 12, 6, 2, 2, 1, 1, 2, 2, 2, 2, 5, 5, 0], "percent_imaginary": 0.5}, "mean_frequency_cm-1": null, "zero_point_energy_meV_per_atom": null, "vibrational_entropy_J_per_K_mol_atoms": null, "isochoric_heat_capacity_J_per_K_mol_atoms": null}, "ground_state": {"method": "r²SCAN+U", "program": "our DFT code", "energy_above_hull_meV_per_atom": 43, "magnetic_order": "ferromagnetic", "kind_of_order_is_decided_in_this_method": false}, "notes_on_the_results": {"notes": ["There are imaginary modes at 4 of the 8 wavevectors that were calculated. The lowest calculated mode is 40i cm⁻¹ at q = (0, 0, 1/2). It has 54% of its kinetic energy on Ba and 42% on O, and moves the atoms mostly along b. O moves furthest. So the crystal would distort at 0 K, unless zero-point motion prevents it. Heat can make such a structure stable, which harmonic phonons can't show.", "The sums over the modes don't count as values, since they need every mode to be real. With every imaginary mode, which is 0.5% of all, taken as a real one of the same size, the sums over the zone give a mean frequency of 356 cm⁻¹, a zero-point energy of 66.1 meV per atom, and at 298 K an entropy of 23.5 and a heat capacity of 19.0 J/(K·mol of atoms). The lowest gap in the spectrum runs from 627 to 681 cm⁻¹.", "The forces are those of its calculated ferromagnetic order at 0 K.", "The remaining notes are on the crystal's structure and ground state.", "The magnetic order is undecided, since the lowest states are too close to rank with confidence."]}, "run_times": {"this_property": ["Our DFT code, r²SCAN+U single point, 222 runs (spin-polarised): from 1.8 min (28 atoms, 192 k-points) to 18 min (56 atoms, 96 k-points) on 16 vCPUs (Intel Xeon), summing to 22 h.", "Our DFT code, PBEsol+U single point, 2 runs (28 atoms, 24 k-points, spin-polarised): 27 to 39 s each on 4 vCPUs (Intel Xeon).", "Our DFT code, PBEsol+U single point, 2 runs (28 atoms, spin-polarised): 23 s (96 k-points) and 36 s (128 k-points) on 16 vCPUs (Intel Xeon).", "Our DFT code, PBEsol+U search for the lowest filling of the orbitals (28 atoms, 9 k-points, spin-polarised, light settings): 2.6 min on 4 vCPUs (Intel Xeon).", "Our DFT code, PBEsol+U relaxation (28 atoms, 48 k-points, spin-polarised, 8 steps): 28 s on 16 vCPUs (Intel Xeon).", "Our DFT code, PBEsol+U single point with band energies, 2 runs (28 atoms, 96 k-points, spin-polarised): 52 s (bands at 20 k-points) and 62 s (bands at 125 k-points) on 16 vCPUs (Intel Xeon).", "Our DFT code, PBEsol+U DFPT permittivity and Born charges with their ground state (28 atoms, 96 k-points, further k-points of its own for the field's response, spin-polarised): 4.2 min on 16 vCPUs (Intel Xeon).", "phonopy, phonon spectrum and thermal properties from given force constants (28 atoms): 8 s on 4 vCPUs (AMD EPYC).", "phonopy, phonon density of states from given force constants (28 atoms): 3 s on 4 vCPUs (AMD EPYC).", "phonopy, phonon dispersion from given force constants (28 atoms): 2 s on 4 vCPUs (AMD EPYC).", "Together these used 362 vCPU-hours."]}}